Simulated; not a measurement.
{"formula": "Mn3Pt4Al", "space_group": "I4/mmm", "property": "orbital make-up of the electronic states", "method": {"name": "r²SCAN, with Löwdin's projections of the states", "program": "our DFT code", "known_error": "In our tests on 61 crystals, our DFT code and VASP agreed within 0.05 eV on a centre and 1 point on a share nine times in ten, but another choice of orbitals often changes a share by 10 to 60% of itself, and typically moves a centre by 0.1 eV, or by 0.3 for an early metal's d and 0.7 for a metal's p."}, "notes": ["Our DFT code projects the states on free atoms' orbitals, made orthogonal by Löwdin's method, and our own script averages over energy, so counts and shares are approximate.", "A shell's centre is the mean energy of the middle 80% of its filled states, over all its element's atoms, and its marks are the means around their 10% and 90% points. Its count includes its share of the bonds, so a formally empty shell has one too.", "Energies are from the Fermi level, and states are counted down to −12 eV, or −17 for Al 3p. A shell may have gaps between its marks, so its centre is a mean and needn't be a level. Weight in a distant band can pull a mark far out, and the centre too.", "Densities of states are of both spins, and are converged to about 5%, except beside narrow peaks and in dips. Those at the Fermi level are averaged over about 0.1 eV, so beside a steep edge they take in its tail.", "The rest of the states lies in shells that aren't named, such as most elements' outer s, or in no orbital, as between the atoms. Most metals' empty p shells aren't projected on, so their neighbours' counts and shares take in part of that weight.", "These states are calculated without spin–orbit coupling, which would split Pt 5d.", "The remaining notes are on the crystal's structure and ground state.", "r²SCAN can give a metal moments that are too large, or that the real one lacks, and can choose the wrong order.", "r²SCAN's large moments on Mn made several metals' volumes over 5% too large in our tests."], "caution": "The crystal's structure or ground state is in some doubt; see the notes after the results.", "structure": {"cell": {"a": 4.058, "c": 14.263}, "sites": [["Mn", "2a", 0, 0, 0], ["Mn", "4e", 0, 0, 0.2494], ["Pt", "8g", 0, 0.5, 0.121], ["Al", "2b", 0, 0, 0.5]], "relaxed_in": "r²SCAN", "starting_structure": "a calculated one from the Alexandria database"}, "values": {"filled_shells": {"Mn 3d": {"electrons_per_atom": 5.5, "centre_eV": -3.19, "lower_mark_eV": -5.4, "upper_mark_eV": -1.4}, "Pt 5d": {"electrons_per_atom": 9.1, "centre_eV": -3.91, "lower_mark_eV": -5.9, "upper_mark_eV": -1.8}, "Al 3p": {"electrons_per_atom": 2.4, "centre_eV": -4.71, "lower_mark_eV": -7.7, "upper_mark_eV": -1.0}}, "states_at_the_fermi_level_per_eV_per_atom": 0.18, "mean_states_per_eV_per_atom_in_ranges_from_the_fermi_level": {"−1.5 to 0 eV": 0.48, "−0.3 to 0 eV": 0.24, "0 to 0.3 eV": 0.23, "0 to 1.5 eV": 0.48}, "shares_at_the_fermi_level_percent": {"Pt 5d": 29, "Mn 3d": 28, "Al 3p": 12, "the rest": 31}, "states_at_the_fermi_level_per_eV_per_atom_of_its_element": {"Mn 3d": 0.13, "Pt 5d": 0.1, "Al 3p": 0.17}}, "ground_state": {"method": "r²SCAN", "program": "our DFT code", "energy_above_hull_meV_per_atom": 16, "magnetic_order": "antiferromagnetic"}, "notes_on_the_results": {"notes": ["Within 1.5 eV of the Fermi level the density of states, per eV and atom and averaged over about 0.1 eV, is highest (1.19) at the lower end of that range. Within 1.5 eV of the Fermi level it is lowest (0.18) at the Fermi level.", "The remaining notes are on the crystal's structure and ground state.", "In its magnetic order, a distortion strains the crystal by up to 0.4%, which is averaged out in the structure that is given."]}, "run_times": {"this_property": ["Our DFT code, r²SCAN single point with density of states (16 atoms, 294 k-points, 12×12×12 k-mesh for the density of states, spin-polarised): 2.0 min on 16 vCPUs (AMD EPYC)."]}}